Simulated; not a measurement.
{"material": "CoSi₂ on 4H-SiC(000-1)", "family": "contacts to silicon carbide", "design": {"semiconductor": "4H-SiC", "face": "(000-1)", "contact": "CoSi2"}, "name": "CoSi₂ on 4H-SiC(000-1)", "semiconductor": "4H-SiC", "semiconductor_face": "(000-1)", "contact": "CoSi2", "contact_structure": "fluorite type", "contact_space_group": "Fm-3m", "spin": "none, so any magnetic order is left out", "terminating_element": null, "segregated_element": null, "method": "Periodic cells of alternating semiconductor and contact, each with two interfaces and its own orientation of the contact, which takes the strain. The learned potential PET-MAD chose each cell's endings and arrangement. Our DFT code then relaxed all but the semiconductor's middle in r²SCAN (PAW, 480 eV). A barrier joins r²SCAN's Fermi level to the bulk's HSE06 band edges through the electrostatic potential in that middle, with spin–orbit coupling in the valence edge. It is the named face's, and the interface energy is the mean of that face's and the opposite one's. The interface energy is against the bulk semiconductor and the strained contact, whose strain energy is the learned potential's, at the chemical potentials given, and against the pure element for any added atoms. A relaxation has settled once its forces are under 0.12 eV/Å and the next step promises under 0.03 eV, or once they are under 0.35 eV/Å and two steps have gained under 0.03 eV.", "check_against_measurements": {"summary": "This method failed its comparison with measurements on such contacts. Against 8 published barriers of cleanly laid or reacted contacts on bare 6H-SiC, it was 0.39 eV off (root mean square), and 0.18 eV too high on average. Seven more, on oxygen-covered 3C-SiC, were 0.71 eV too low. Over all 15, the difference between two contacts was 0.51 eV off, which is worse than the 0.41 eV of predicting none, and had the right sign in only 12 of 23 pairs that differ by 0.2 eV or more. Most compounds, and interface energies, are unchecked. The calculated gaps are 0.11 to 0.14 eV under the measured ones in Hara's thesis (Kyoto University). So these values are this method's, and aren't known to be a real contact's.", "properties": {}}, "notes": ["with one cell, the barrier is that of the arrangement found, and another search could give a different one", "on this polar face the barrier is rough, as the potential's slope in the semiconductor's middle is followed in a straight line to the face", "every interface is clean and at 0 K; the search lets the outer 3 to 4 Å of each crystal mix, which for a reactive metal can take up most or all of the contact, as that may be only 11 Å thick", "the search is short and can miss the lowest arrangement, and the barriers have no image lowering or band bending", "the k-mesh is shifted to leave out the zone's centre, so states at a band's very edge aren't sampled; a negative barrier means that the Fermi level lies in the band, and its size is rough", "VASP supplied the band edges' small steps from the k-mesh to the true extrema, and the spin–orbit shift", "the search could add or remove outer atoms, so the element that meets the contact needn't be the one that usually ends this face"], "electron_barrier_eV": 1.45, "hole_barrier_eV": 1.68, "hse06_band_gap_eV": 3.14, "interface_energy_J_per_m2": 2.04, "values_are": "means over the cells", "cells_without_a_result": 0, "barrier_standard_error_eV": 0.27, "barrier_standard_error_is": "from the 0.27 eV by which such a contact's cells usually scatter", "chemical_potentials_against_the_elements_eV": {"Si": -0.31, "C": -0.4, "Co": -0.62}, "cells": [{"contact_face": "(100)", "contact_strains_percent": [0.2, -3.5], "area_angstrom2": 41.0, "formula": "C40Co20Si75", "electron_barrier_eV": 1.45, "hole_barrier_eV": 1.68, "interface_energy_J_per_m2": 2.04, "rough_electron_barrier_at_the_opposite_face_eV": 0.76, "k_mesh": [6, 4, 1], "largest_force_eV_per_angstrom": 0.061, "relaxation_settled": true, "thickest_mixed_layer_angstrom": 0.0, "contact_atoms": 50, "contact_atoms_over_3.6_angstrom_from_the_semiconductors": 30, "structure_from_the_learned_potential": {"lattice_angstrom": [[4.614, 2.664, 0.0], [-6.152, 5.327, 0.0], [2.413, 0.649, 36.638]], "species": ["Co", "Co", "Co", "Si", "Si", "Si", "Si", "Si", "Si", "Co", "Co", "Co", "Co", "Si", "Si", "Si", "Si", "Si", "C", "C", "C", "C", "C", "Si", "Si", "Si", "Si", "Si", "C", "C", "C", "C", "C", "Si", "Si", "Si", "Si", "Si", "C", "C", "C", "C", "C", "Si", "Si", "Si", "Si", "Si", "C", "C", "C", "C", "C", "Si", "Si", "Si", "Si", "Si", "C", "C", "C", "C", "C", "Si", "Si", "Si", "Si", "Si", "C", "C", "C", "C", "C", "Si", "Si", "Si", "Si", "Si", "C", "C", "C", "C", "C", "Si", "Si", "Si", "Si", "Si", "C", "C", "C", "C", "C", "Si", "Si", "Si", "Si", "Si", "Co", "Co", "Co", "Co", "Si", "Si", "Si", "Si", "Si", "Si", "Co", "Co", "Co", "Si", "Si", "Si", "Si", "Si", "Si", "Co", "Co", "Co", "Si", "Si", "Si", "Si", "Si", "Si", "Co", "Co", "Co", "Si", "Si", "Si", "Si", "Si", "Si"], "cartesian_positions_angstrom": [[0.907, 1.762, -14.734], [-2.651, 2.592, -14.731], [-1.636, 6.178, -14.561], [-5.818, 5.395, -13.375], [0.211, 5.611, -13.373], [-3.504, 6.691, -13.364], [-2.125, 4.298, -13.363], [1.42, 3.498, -13.363], [-0.889, 2.166, -13.366], [-3.984, 4.824, -12.263], [3.164, 3.137, -11.945], [-0.33, 3.857, -11.951], [-1.649, 6.164, -11.898], [1.527, 2.662, -10.422], [-1.548, 2.661, -10.426], [-6.076, 5.324, -10.369], [0.031, 5.401, -10.369], [-3.076, 5.329, -10.275], [3.09, 3.556, -9.815], [0.006, 3.567, -9.816], [-3.048, 3.541, -9.729], [1.54, 0.922, -9.73], [-1.517, 6.232, -9.728], [3.078, 3.545, -7.897], [-0.007, 3.56, -7.898], [1.534, 0.902, -7.844], [-3.067, 3.544, -7.844], [-1.535, 6.219, -7.835], [1.539, 4.425, -7.272], [-0.013, 1.787, -7.272], [-3.073, 7.11, -7.254], [-1.533, 4.441, -7.254], [-4.61, 4.443, -7.248], [-0.006, 1.782, -5.356], [-4.612, 4.442, -5.344], [-3.076, 7.109, -5.347], [1.539, 4.434, -5.356], [-1.534, 4.439, -5.347], [1.535, 0.892, -4.732], [-3.075, 3.549, -4.732], [-1.539, 6.216, -4.728], [3.076, 3.554, -4.728], [0.002, 3.553, -4.728], [1.538, 0.888, -2.832], [-3.076, 3.552, -2.832], [-1.538, 6.215, -2.832], [3.076, 3.552, -2.832], [0.0, 3.552, -2.832], [-3.076, 5.327, -2.209], [-1.538, 2.664, -2.209], [0.0, 5.327, -2.209], [0.0, 0.0, -2.209], [1.538, 2.664, -2.209], [-3.076, 5.327, -0.315], [-1.538, 2.664, -0.315], [0.0, 5.327, -0.315], [0.0, 0.0, -0.315], [1.538, 2.664, -0.315], [1.538, 0.888, 0.315], [-3.076, 3.552, 0.315], [-1.538, 6.215, 0.315], [3.076, 3.552, 0.315], [0.0, 3.552, 0.315], [1.538, 0.888, 2.203], [-3.076, 3.552, 2.203], [-1.538, 6.215, 2.203], [3.076, 3.552, 2.203], [0.0, 3.552, 2.203], [0.0, 1.776, 2.826], [-4.614, 4.44, 2.826], [-3.076, 7.103, 2.826], [1.538, 4.44, 2.826], [-1.538, 4.44, 2.826], [-0.003, 1.773, 4.719], [-4.613, 4.443, 4.714], [-3.072, 7.107, 4.72], [1.54, 4.437, 4.737], [-1.541, 4.435, 4.714], [1.54, 0.894, 5.343], [-3.083, 3.56, 5.366], [-1.532, 6.209, 5.334], [3.086, 3.548, 5.384], [-0.009, 3.543, 5.351], [-1.523, 6.195, 7.207], [1.541, 0.905, 7.224], [-0.025, 3.529, 7.237], [-3.101, 3.567, 7.261], [3.089, 3.542, 7.294], [-0.009, 5.282, 7.852], [1.524, 2.669, 7.862], [-6.088, 5.283, 7.86], [-3.076, 5.388, 7.866], [-1.582, 2.673, 7.889], [-1.147, 7.522, 9.685], [1.505, 2.903, 9.738], [-3.099, 5.776, 9.746], [0.13, 5.064, 9.758], [-1.958, 2.668, 9.77], [-3.856, 4.144, 10.994], [-0.286, 3.233, 11.087], [3.296, 2.376, 11.088], [1.069, 1.057, 11.152], [0.236, 5.032, 12.442], [-2.064, 3.717, 12.445], [-0.84, 1.51, 12.505], [-1.033, 7.203, 12.5], [-3.256, 5.908, 12.504], [1.541, 2.914, 12.538], [1.035, 1.043, 13.76], [-1.525, 5.477, 13.832], [2.025, 4.645, 13.844], [1.533, 2.823, 15.169], [-1.019, 7.282, 15.173], [-2.049, 3.724, 15.205], [0.252, 5.054, 15.213], [-0.759, 1.501, 15.16], [-3.338, 5.941, 15.177], [-3.85, 4.178, 16.532], [-0.251, 3.258, 16.531], [3.33, 2.394, 16.51], [-0.768, 1.494, 17.893], [-3.313, 5.945, 17.886], [0.248, 5.051, 17.88], [-2.044, 3.728, 17.885], [1.544, 2.829, 17.89], [-1.034, 7.26, 17.884], [-1.533, 5.493, 19.273], [2.033, 4.629, 19.239], [1.04, 1.026, 19.24], [1.541, 2.827, 20.541], [-1.0, 7.266, 20.615], [-2.063, 3.717, 20.609], [0.268, 5.065, 20.618], [-0.768, 1.495, 20.54], [-3.336, 5.92, 20.609]]}, "structure_relaxed_in_r2scan": {"lattice_angstrom": [[4.614, 2.664, 0.0], [-6.152, 5.327, 0.0], [2.405, 0.679, 36.657]], "species": ["Co", "Co", "Co", "Si", "Si", "Si", "Si", "Si", "Si", "Co", "Co", "Co", "Co", "Si", "Si", "Si", "Si", "Si", "C", "C", "C", "C", "C", "Si", "Si", "Si", "Si", "Si", "C", "C", "C", "C", "C", "Si", "Si", "Si", "Si", "Si", "C", "C", "C", "C", "C", "Si", "Si", "Si", "Si", "Si", "C", "C", "C", "C", "C", "Si", "Si", "Si", "Si", "Si", "C", "C", "C", "C", "C", "Si", "Si", "Si", "Si", "Si", "C", "C", "C", "C", "C", "Si", "Si", "Si", "Si", "Si", "C", "C", "C", "C", "C", "Si", "Si", "Si", "Si", "Si", "C", "C", "C", "C", "C", "Si", "Si", "Si", "Si", "Si", "Co", "Co", "Co", "Co", "Si", "Si", "Si", "Si", "Si", "Si", "Co", "Co", "Co", "Si", "Si", "Si", "Si", "Si", "Si", "Co", "Co", "Co", "Si", "Si", "Si", "Si", "Si", "Si", "Co", "Co", "Co", "Si", "Si", "Si", "Si", "Si", "Si"], "cartesian_positions_angstrom": [[0.916, 1.746, -14.717], [-2.652, 2.602, -14.713], [-1.62, 6.178, -14.549], [-5.851, 5.393, -13.359], [0.2, 5.572, -13.359], [-3.478, 6.705, -13.352], [-2.093, 4.306, -13.343], [1.442, 3.492, -13.366], [-0.879, 2.18, -13.367], [-3.993, 4.811, -12.278], [3.16, 3.178, -11.91], [-0.285, 3.824, -11.907], [-1.628, 6.168, -11.911], [1.527, 2.657, -10.434], [-1.551, 2.663, -10.435], [-6.07, 5.32, -10.377], [0.034, 5.409, -10.377], [-3.096, 5.317, -10.319], [3.097, 3.562, -9.801], [0.016, 3.569, -9.8], [-3.044, 3.543, -9.718], [1.544, 0.922, -9.721], [-1.529, 6.224, -9.734], [3.078, 3.547, -7.901], [-0.005, 3.558, -7.901], [1.53, 0.902, -7.846], [-3.068, 3.54, -7.845], [-1.539, 6.217, -7.852], [1.538, 4.425, -7.26], [-0.014, 1.786, -7.26], [-3.074, 7.11, -7.249], [-1.533, 4.441, -7.248], [-4.612, 4.442, -7.246], [-0.008, 1.78, -5.357], [-4.614, 4.44, -5.348], [-3.075, 7.108, -5.35], [1.537, 4.432, -5.356], [-1.535, 4.44, -5.35], [1.535, 0.892, -4.729], [-3.075, 3.549, -4.728], [-1.539, 6.216, -4.723], [3.075, 3.553, -4.724], [-0.0, 3.552, -4.724], [1.538, 0.888, -2.832], [-3.076, 3.552, -2.832], [-1.538, 6.215, -2.832], [3.076, 3.552, -2.832], [0.0, 3.552, -2.832], [-3.076, 5.327, -2.209], [-1.538, 2.664, -2.209], [0.0, 5.327, -2.209], [0.0, 0.0, -2.209], [1.538, 2.664, -2.209], [-3.076, 5.327, -0.315], [-1.538, 2.664, -0.315], [0.0, 5.327, -0.315], [0.0, 0.0, -0.315], [1.538, 2.664, -0.315], [1.538, 0.888, 0.315], [-3.076, 3.552, 0.315], [-1.538, 6.215, 0.315], [3.076, 3.552, 0.315], [0.0, 3.552, 0.315], [1.538, 0.888, 2.203], [-3.076, 3.552, 2.203], [-1.538, 6.215, 2.203], [3.076, 3.552, 2.203], [0.0, 3.552, 2.203], [0.0, 1.776, 2.826], [-4.614, 4.44, 2.826], [-3.076, 7.103, 2.826], [1.538, 4.44, 2.826], [-1.538, 4.44, 2.826], [-0.002, 1.767, 4.718], [-4.613, 4.437, 4.718], [-3.073, 7.1, 4.719], [1.536, 4.434, 4.74], [-1.541, 4.429, 4.716], [1.54, 0.888, 5.339], [-3.081, 3.557, 5.369], [-1.534, 6.201, 5.329], [3.085, 3.541, 5.373], [-0.012, 3.535, 5.345], [-1.523, 6.187, 7.204], [1.541, 0.897, 7.224], [-0.028, 3.524, 7.233], [-3.099, 3.555, 7.275], [3.083, 3.527, 7.282], [-0.014, 5.275, 7.848], [1.514, 2.662, 7.848], [-6.088, 5.274, 7.852], [-3.075, 5.384, 7.877], [-1.576, 2.648, 7.89], [-1.135, 7.526, 9.684], [1.471, 2.902, 9.725], [-3.122, 5.805, 9.758], [0.15, 5.082, 9.758], [-1.927, 2.558, 9.781], [-3.844, 4.146, 10.994], [-0.297, 3.252, 11.095], [3.301, 2.442, 11.053], [1.12, 1.071, 11.14], [0.242, 5.054, 12.454], [-2.066, 3.738, 12.474], [-0.839, 1.544, 12.52], [-1.022, 7.236, 12.493], [-3.255, 5.934, 12.494], [1.535, 2.938, 12.529], [1.037, 1.074, 13.74], [-1.534, 5.513, 13.827], [2.028, 4.661, 13.863], [1.53, 2.844, 15.185], [-1.017, 7.309, 15.185], [-2.049, 3.748, 15.217], [0.245, 5.081, 15.21], [-0.757, 1.525, 15.171], [-3.344, 5.965, 15.184], [-3.851, 4.205, 16.55], [-0.252, 3.281, 16.544], [3.331, 2.413, 16.53], [-0.773, 1.517, 17.91], [-3.317, 5.969, 17.906], [0.251, 5.073, 17.89], [-2.047, 3.748, 17.899], [1.54, 2.854, 17.912], [-1.036, 7.286, 17.9], [-1.526, 5.516, 19.279], [2.035, 4.654, 19.269], [1.034, 1.052, 19.264], [1.537, 2.85, 20.57], [-1.002, 7.288, 20.633], [-2.066, 3.745, 20.623], [0.267, 5.091, 20.631], [-0.771, 1.524, 20.57], [-3.333, 5.946, 20.612]]}}], "notes_on_the_results": {"notes": ["the chemical potentials given are in the middle of the range that the two crystals allow; the search could add or remove atoms at those, as if from a reservoir, and the interface energy includes what that gained; had the two crystals been their only source, with pure elements left over, the same cells would give about 2.3 J/m², or less if those elements reacted in turn"]}, "run_times": ["structure search with the learned potential PET-MAD, 2 runs (118 to 135 atoms): 580 to 896 s each on 16 vCPUs (AMD EPYC).", "r²SCAN relaxation in our DFT code (135 atoms): 128 s on 16 vCPUs (AMD EPYC).", "r²SCAN single point in our DFT code (135 atoms): 428 s on 16 vCPUs (AMD EPYC)."]}